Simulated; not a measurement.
{"formula": "BeCN2", "space_group": "Cm", "property": "dielectric response", "method": {"name": "r²SCAN perturbation theory for the field, and r²SCAN+rVV10 finite displacements for the vibrations, at 0 K", "program": "dft", "known_error": "In our tests against measurements, in r²SCAN, electronic permittivities of main-group and closed-shell compounds were typically 4% too high (65 crystals), and static ones under 20 were 4% off (85, mostly measured at room temperature)."}, "notes": ["The indices and the reflectance, at normal incidence, hold well below the gap and above the vibrations, and the polarisability is by Clausius and Mossotti's relation. A single permittivity is a mean over directions, and the single index and the reflectance follow from the mean electronic permittivity. The principal indices are listed lowest first, and the birefringence is their spread.", "Tensors have x along a and y in the plane of a and b, and a Born tensor is that of the atom at its site's listed position, with a row for each direction of the field. An element's sites are numbered in the structure's order.", "The listed frequencies are harmonic, at Γ and transverse, with each degenerate set given once. Stability away from Γ wasn't calculated.", "The static permittivity is for a cell that keeps its shape, so it leaves out any part from a piezoelectric strain.", "The remaining notes are on the crystal's structure and ground state.", "The gap in r²SCAN+rVV10 is typically 20 to 30% too narrow, by our tests."], "caution": "The crystal's structure or ground state is in some doubt; see the notes after the results.", "structure": {"cell": {"a": 6.622, "b": 2.461, "c": 4.56, "beta": 107.24}, "sites": [["Be", "2a", 0, 0, 0], ["C", "2a", 0.4977, 0, 0.4811], ["N", "2a", 0.0003, 0, 0.6427], ["N", "2a", 0.494, 0, 0.1969]], "relaxed_in": "r²SCAN+rVV10", "starting_structure": "a calculated one from the Alexandria database"}, "values": {"static_permittivity": 6.3, "electronic_permittivity": 4.09, "ionic_permittivity": 2.21, "refractive_index": 2.02, "principal_refractive_indices": [1.638, 2.128, 2.247], "birefringence": 0.61, "reflectance_below_the_gap": 0.114, "electronic_polarisability_Å3_per_formula_unit": 4.3, "static_permittivity_tensor": [[4.19, 0, -0.38], [0, 8.46, 0], [-0.38, 0, 6.24]], "electronic_permittivity_tensor": [[2.81, 0, -0.47], [0, 5.05, 0], [-0.47, 0, 4.4]], "born_charges_e": [{"site": "Be", "mean": 1.75, "tensor": [[1.2, 0, -0.44], [0, 1.58, 0], [-0.33, 0, 2.47]]}, {"site": "C", "mean": 2.17, "tensor": [[0.51, 0, -0.5], [0, 3.77, 0], [-0.62, 0, 2.23]]}, {"site": "N1", "mean": -2.0, "tensor": [[-0.71, 0, 0.36], [0, -3.42, 0], [0.33, 0, -1.87]]}, {"site": "N2", "mean": -1.92, "tensor": [[-1.0, 0, 0.58], [0, -1.93, 0], [0.62, 0, -2.83]]}], "infrared_active_frequencies_cm-1": [274, 414, 526, 797, 948, 1102, 1180, 1238, 1620], "permittivity_that_each_adds": [0.04, 0.42, 0.0, 0.04, 0.88, 0.35, 0.01, 0.26, 0.21], "other_optical_frequencies_cm-1": [], "highest_polar_longitudinal_frequency_cm-1": 1748}, "ground_state": {"method": "r²SCAN+rVV10", "program": "dft", "energy_above_hull_meV_per_atom": 117, "magnetic_order": "none"}, "notes_on_the_results": {"notes": ["Light that passes straight through the layers has indices of 2.127 and 2.247, which differ by 0.121.", "For a field straight across the layers the static permittivity is 4.16. Of the 2.21 that the ions add to the mean permittivity, 0.88 comes from the vibration at 948 cm⁻¹ (kinetic energy 57% C and 41% N), 0.42 from that at 414 cm⁻¹ (72% Be and 24% N) and 0.35 from that at 1102 cm⁻¹ (72% Be and 26% N). The polar vibrations' mean frequency, weighted by what each adds and taken over inverse squares, is 731 cm⁻¹. That leaves out those under 414 cm⁻¹, which together add only 0.04.", "The lowest optical vibration's kinetic energy is 86% N, and the highest one's 64% C and 36% N.", "The remaining notes are on the crystal's structure and ground state.", "The crystal lies 117 meV per atom above another structure of this formula, one from our own calculations in space group Cmc2_1."]}, "run_times": {"this_property": ["r²SCAN+rVV10 finite-difference Γ-point phonons with their ground state (4 atoms, 240 k-points): 7 s on 16 vCPUs (AMD EPYC).", "r²SCAN DFPT permittivity and Born charges with their ground state (4 atoms, 240 k-points, further k-points of its own for the field's response): 14 s on 4 vCPUs (Intel Xeon).", "Together these used 2.8 vCPU-minutes."]}}